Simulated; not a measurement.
{"formula": "HfTa4Nb3", "space_group": "P4/mmm", "property": "Bader charges", "method": {"name": "r²SCAN, with Bader's analysis of the density", "program": "our DFT code", "known_error": "In our tests on over 100 crystals, our DFT code's and VASP's mean charges of an element differed by 0.01 e in the median, and by about 0.3 e at most, in perchlorates, where our DFT code's match a calculation with all the electrons."}, "notes": ["A Bader charge is not an oxidation state: in a salt it's usually smaller, and in an alloy it also counts how the atoms share the space.", "Our own script averages the atoms' charges, and gives any maximum of the density on a bond between two like atoms of a non-metal or metalloid to those atoms.", "Electrons between the atoms, as in an electride, count as an atom's unless the density has a maximum there.", "The values leave out spin–orbit coupling."], "structure": {"cell": {"a": 4.693, "c": 6.729}, "sites": [["Hf", "1a", 0, 0, 0], ["Ta", "4i", 0, 0.5, 0.2616], ["Nb", "1b", 0, 0, 0.5], ["Nb", "1c", 0.5, 0.5, 0], ["Nb", "1d", 0.5, 0.5, 0.5]], "relaxed_in": "r²SCAN", "starting_structure": "a calculated one from the Alexandria database"}, "values": {"mean_charges_e": {"Hf": 0.85, "Ta": -0.26, "Nb": 0.06}, "mean_basin_volumes_Å3": {"Hf": 15.9, "Ta": 19.9, "Nb": 17.6}}, "ground_state": {"method": "r²SCAN", "program": "our DFT code", "energy_above_hull_meV_per_atom": 61, "magnetic_order": "none"}, "run_times": {"this_property": ["Our DFT code, r²SCAN single point with Bader charges (8 atoms, 576 k-points): 45 s on 4 vCPUs (AMD EPYC)."]}}